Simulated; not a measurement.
{"what": "Modifying a surface, as before an etch: added S, on bare Cu(100)", "coverage": "4 S atoms in the cell, which is 3.9 per nm², or 1/4 for each (1×1) cell of the unreconstructed face", "series": "The coverage changes, through 1, 4, 8, 12 and 16 in the cell.", "method": "Plane-wave PAW DFT in our DFT code, with a smooth cutoff centred on 570 eV, a Γ-centred 3×3 mesh, a dipole correction, and Gaussian smearing of 0.2 eV, extrapolated to zero. Slabs and gases were relaxed in r²SCAN+rVV10. RPBE and rev-vdW-DF2 are single points on the r²SCAN+rVV10 structures and lattice, and of those only rev-vdW-DF2 has dispersion. The cell keeps the untreated lattice, so a modified layer can be strained. Energies have no zero-point, thermal or spin–orbit terms, and none is a barrier. Each slab's energy had a search for lower electronic states, spin-polarised ones included. Each gas is the lowest of a few shapes, in each functional's own lowest spin, which needn't be the measured ground state.", "starting_surface": "Cu₈₀, over 101.4 Å². The slab was cut from the bulk crystal, with 5 atomic layers. The lowest 2 are held at the bulk's places.", "search": "Basin hopping with short anneals, on the learned potentials PET-MAD-XS and PET-MAD-S (1.6), which have no spin, tried 8,895 structures, with the added atoms on the surface, in its bonds and beneath it. The lowest structures with other added elements were also tried here, first on a learned potential. The surface's own atoms could move, but none was added or lost. A structure didn't count if a molecule had come off, if two like added atoms had bonded, if one lay among the held atoms, or if it stood over 6 Å above the starting top. DFT calculated 12 of them and relaxed 3, with PET-MAD-S choosing the optimiser's steps. DFT ranked them without spin, apart from the few that had a search for lower states, and then tried 2 of the others again with spin. The lowest in this cell needn't be the real surface's form, nor one that it can reach.", "known_errors": "This kind's check against measurements passed for structures, and missed for energies and levels. In r²SCAN+rVV10, 25 bond lengths of adatoms on metals, Si and Ge were off by a mean 1.3% (0.03 Å), and the commonest site was right in all 30 layers, though for I on Ni(100) the lowest structure was a rebuilt one, and not the measured overlayer. It overbound H, O, Cl and I on metals by a mean 12% of the bond to the free atom (0.41 eV in 14 cases, against a mark of 8%), and by 28% in the four with a halogen. On those 14, rev-vdW-DF2 erred by 12% and RPBE by 5%. They take the lowest calculated coverage, which can be below the measured one. In r²SCAN+rVV10, eight changes of a work function, ionisation energy or electron affinity were off by a mean 38% (0.51 eV, against a mark of 25%), and 11 of 12 measured signs were right. The largest error was 87% (2.6 eV), for O on diamond, where the search found a rebuilt layer that the real surface needn't have. Against nine measured enthalpies of reactions among main-group gases, the bare electronic energies were off by a mean 2% (0.16 eV) in r²SCAN+rVV10, 8% in RPBE, 5% in rev-vdW-DF2 and 2% in HSE06. Against four of tungsten's fluorides, which also lack spin–orbit coupling, r²SCAN+rVV10 overbound by a mean 7% (0.9 eV). Removal energies haven't been checked against measurements, and aren't etch rates. They can jump by several eV between coverages, with how well the hole heals. Of about 1,600 whose remaining atoms another calculation also reached, a fifth were over 10% lower with the rest in its lowest known form. RPBE's removal energies can be far below the others'. In one test each on Si, TiN and HfO₂, relaxing the slabs in RPBE at its own volume raised them by 1, 5 and 19% (up to 0.65 eV), which closed under a fifth of that difference. A second search, twice as hard and from another seed, ended over 0.05 eV a cell above or below the first in 3 of 78 plain overlayers, and in 33 of 76 rebuilt layers. Those 33 differed by a median 3% of the mean reaction energy (0.04 eV), and four by over 10%. On the same structures and one k-point, VASP differed from our DFT code by a mean 0.7% in both 173 reaction energies (0.01 eV) and 100 removal energies (0.03 eV).", "lowest_structure_in_r²SCAN+rVV10": "The added atoms lie on the surface, and break none of its back bonds.", "reaction_energies_eV (negative is downhill)": [{"reaction": "1/2 S₂(g) → S(surface)", "mean_from_the_starting_surface": {"r²SCAN+rVV10": -2.9, "RPBE": -2.04, "rev-vdW-DF2": -2.53}, "methods_on_its_sign": "they agree", "mean_from_1_to_4_in_the_cell": {"r²SCAN+rVV10": -2.91, "RPBE": -2.06, "rev-vdW-DF2": -2.56}}, {"reaction": "S(g) → S(surface)", "mean_from_the_starting_surface": {"r²SCAN+rVV10": -5.32, "RPBE": -4.38, "rev-vdW-DF2": -5.0}, "methods_on_its_sign": "they agree"}, {"reaction": "H₂S(g) → S(surface) + H₂(g)", "mean_from_the_starting_surface": {"r²SCAN+rVV10": -2.08, "RPBE": -1.27, "rev-vdW-DF2": -1.77}, "methods_on_its_sign": "they agree"}], "taking_off_an_atom": {"about": "The energy to take one atom of the surface into the gas, alone or with ligands from within 5 Å. PET-MAD-S ranked up to 12 unlike atoms that have enough within that reach, mostly with only their own and the nearest others, and DFT relaxed what the easiest of those left behind. That had no further search, so each value is an upper bound on its reaction's energy in this cell. A lone atom was taken from a modified site. Bonds and moves are net changes, since a like atom can drop into the hole. Only these products were tried.", "from_this_surface": [{"leaves_as": "Cu(g)", "its_unpaired_electrons_in_r²SCAN+rVV10": 1, "energy_eV": {"r²SCAN+rVV10": 4.94, "RPBE": 3.58, "rev-vdW-DF2": 4.28}, "methods_on_the_sign": "they agree", "bonds_cut": {"Cu–Cu": 8, "Cu–S": 1}, "atoms_tried": 1, "largest_move_of_the_rest_Å": 0.11}], "from_the_starting_surface": [{"leaves_as": "Cu(g)", "its_unpaired_electrons_in_r²SCAN+rVV10": 1, "energy_eV": {"r²SCAN+rVV10": 4.73, "RPBE": 3.5, "rev-vdW-DF2": 4.13}, "methods_on_the_sign": "they agree", "bonds_cut": {"Cu–Cu": 8}, "atoms_tried": 1, "largest_move_of_the_rest_Å": 0.03}]}, "the_modified_layer": {"about": "All in r²SCAN+rVV10, as means over each group. For the surface's own atoms, two numbers are the values before and after the modification. Bonds are judged by distance. A back bond joins two of the starting surface's atoms, other than H and terminal groups, and counts as broken once it's 25% longer or another atom has gone into it. ICOHP (more negative for a stronger covalent bond, and not a bond energy) and the bond order ICOBI come from our DFT code's own, still provisional projection, and compare only between bonds of the same elements. Bader's charges are left out where their basins are in doubt. Löwdin's depend on the projection, and show only trends.", "added_atoms": [{"atoms": "4 S, bonded to 4 Cu", "height_over_those_Å": 1.35, "Bader_charge_e": -0.68, "Löwdin_charge_e": -0.7, "S–Cu": {"length_Å": 2.252, "ICOHP_eV": -2.0, "ICOBI": 0.29}}], "lowest_and_highest_added_atom_over_the_starting_top_Å": [1.38, 1.38], "mean_distance_to_the_nearest_like_added_atom_Å": {"S": 5.03}, "the_surface's_atoms": [{"atoms": "16 Cu, bonded to 1 S of the added atoms", "rise_Å": 0.04, "Bader_charge_e": [-0.02, 0.16], "change_of_Löwdin_charge_e": 0.2, "back_bonds_an_atom": {"before": 8.0, "kept": 8.0}, "kept_back_bonds": {"to": "Cu", "length_Å": [2.499, 2.518], "ICOHP_eV": [-0.91, -0.82], "ICOBI": [0.129, 0.112]}}], "broken_back_bonds_in_the_cell": 0}, "levels_eV": {"work_function_before_and_after": {"r²SCAN+rVV10": [4.59, 5.3], "RPBE": [4.34, 5.03], "rev-vdW-DF2": [4.76, 5.36]}, "its_change": {"r²SCAN+rVV10": 0.71, "RPBE": 0.69, "rev-vdW-DF2": 0.6}}, "other_structures": {"others_that_r²SCAN+rVV10_relaxed_to_within_0.01_to_0.2_eV_a_cell": 1, "some_with_other_sites_or_bonds (which needn't be the next lowest)": [{"r²SCAN+rVV10_energy_above_this_one_eV_a_cell": 1.21, "added_atoms": "3 S bonded to 4 Cu; 1 S bonded to 5 Cu. Broken bonds of the surface's own: 7. New ones: 3."}]}, "structure": {"about": "Relaxed in r²SCAN+rVV10, in Cartesian Å, and without its 32 deepest atoms.", "cell": [[10.07, 0.0, 0.0], [0.0, 10.07, 0.0], [0.0, 0.0, 27.0]], "added": ["S 2.52 5.04 10.47", "S 7.55 0.00 10.47", "S 2.52 0.00 10.47", "S 7.55 5.04 10.47"], "others": ["Cu 8.83 8.79 9.12", "Cu 3.79 8.79 9.12", "Cu 6.28 3.76 9.12", "Cu 8.83 3.76 9.12", "Cu 1.24 3.76 9.12", "Cu 3.79 3.76 9.12", "Cu 6.28 8.79 9.12", "Cu 1.24 8.79 9.12", "Cu 3.79 1.28 9.12", "Cu 8.83 6.31 9.12", "Cu 8.83 1.28 9.12", "Cu 1.24 6.31 9.12", "Cu 6.28 6.31 9.12", "Cu 6.28 1.28 9.12", "Cu 1.24 1.28 9.12", "Cu 3.79 6.31 9.12", "Cu 5.04 7.55 7.40", "Cu 5.04 2.52 7.40", "Cu 0.00 7.55 7.40", "Cu 0.00 2.52 7.40", "Cu 5.04 10.07 7.34", "Cu 7.55 7.55 7.34", "Cu 7.55 2.52 7.34", "Cu 0.00 5.03 7.34", "Cu 2.52 2.52 7.34", "Cu 5.04 5.03 7.34", "Cu 0.00 10.07 7.34", "Cu 2.52 7.55 7.34", "Cu 7.55 5.03 7.30", "Cu 7.55 10.07 7.30", "Cu 2.52 5.03 7.30", "Cu 2.52 10.07 7.30", "Cu 3.78 1.26 5.56", "Cu 6.29 3.77 5.56", "Cu 6.29 6.30 5.56", "Cu 6.29 8.81 5.56", "Cu 6.29 1.26 5.56", "Cu 1.25 3.77 5.56", "Cu 1.25 6.30 5.56", "Cu 1.25 8.81 5.56", "Cu 1.25 1.26 5.56", "Cu 3.78 3.77 5.56", "Cu 3.78 6.30 5.56", "Cu 3.78 8.81 5.56", "Cu 8.82 3.77 5.56", "Cu 8.82 6.30 5.56", "Cu 8.82 8.81 5.56", "Cu 8.82 1.26 5.56"]}, "run_times": ["r²SCAN+rVV10 relaxation of the starting surface in our DFT code, with other functionals' single points (80 atoms): 1,246 s on 16 vCPUs (AMD EPYC).", "r²SCAN+rVV10 relaxations of a gas in our DFT code, with other functionals' single points, 5 runs (1 to 3 atoms): 29 to 671 s each on 8 vCPUs (AMD EPYC).", "relaxations with the treatment undone, on the learned potential PET-MAD-S (1.6): 36 s on 32 vCPUs (AMD EPYC).", "r²SCAN+rVV10 relaxations of the surfaces that products leave behind, in our DFT code, with other functionals' single points, 2 runs (79 to 83 atoms): 640 to 1,336 s each on 32 vCPUs (AMD EPYC).", "basin hopping on the learned potentials PET-MAD-XS and PET-MAD-S (1.6), 2 runs (84 atoms): 682 to 802 s each on 16 vCPUs (AMD EPYC).", "r²SCAN+rVV10 relaxations of a coverage's candidates in our DFT code, with other functionals' single points, 2 runs (84 atoms): 1,641 to 2,400 s each on 32 vCPUs (AMD EPYC, Intel Xeon).", "relaxations with a learned potential, and not DFT (84 atoms): 1 s on one shared H100."]}